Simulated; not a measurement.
{"formula": "Y3Ir2PtIn3", "space_group": "P-62m", "property": "plasma frequency and Fermi velocity", "method": {"name": "r²SCAN", "program": "The DFT code and BoltzTraP2 26.3.1", "known_error": "In our tests on 28 metals, its plasma frequencies missed the measured ones by 13% in the median and were mostly too high, most of all in the magnets Fe and FeSn, at 1.7 and 2.6 times the measured."}, "notes": ["BoltzTraP2 interpolated the bands from 1464 irreducible k-points. The sums over the Fermi surface are at 300 K, without spin–orbit coupling. The plasma frequency is Drude's, unscreened. All electrons are taken to have one mean free path λ, which isn't calculated. Correlations that make electrons heavier are left out."], "values": {"plasma_frequency_eV": 3.73, "rms_fermi_velocity_1e5_m_per_s": 4.47, "resistivity_times_mean_free_path_1e-16_ohm_m2": 17.1, "lowest_plasma_frequency_eV": 2.91, "highest_plasma_frequency_eV": 4.97, "resistivity_times_mean_free_path_along_best_axis_1e-16_ohm_m2": 10.3, "resistivity_times_mean_free_path_along_worst_axis_1e-16_ohm_m2": 25.6}, "structure": {"cell": {"a": 7.508, "c": 3.936}, "sites": [["Y", "3f", 0.4089, 0, 0], ["Ir", "2d", "1/3", "2/3", 0.5], ["Pt", "1a", 0, 0, 0], ["In", "3g", 0.7412, 0, 0.5]], "relaxed_in": "r²SCAN", "starting_structure": "a calculated one from the Open Quantum Materials Database"}, "ground_state": {"method": "r²SCAN", "program": "dft", "energy_above_hull_meV_per_atom": 6, "magnetic_order": "none"}, "notes_on_the_results": {"notes": ["The plasma frequency is 2.91 eV in the ab plane and 4.97 along c, with a root mean square of 3.73. On their own k-mesh, these sums have 0.57 states per eV and atom at the Fermi level.", "The resistivity times λ is 25.6 × 10⁻¹⁶ Ω m² in the ab plane and 10.3 along c, with a harmonic mean of 17.1."]}, "run_times": {"this_property": ["r²SCAN single point with band energies, 2 runs (9 atoms, 270 k-points): 22 s (bands at 49 k-points) and 34 s (bands at 108 k-points) on 4 vCPUs (AMD EPYC).", "r²SCAN single point with band energies, 7 runs (9 atoms, 270 k-points): from 16 s (bands at 228 k-points) to 71 s (bands at 1,464 k-points) on 16 vCPUs (AMD EPYC), summing to 3.7 min.", "BoltzTraP2, band interpolation and Boltzmann transport, 5 runs (9 atoms, 7 bands): from 10 s (228 irreducible k-points) to 40 s (1,464 irreducible k-points) on 4 vCPUs (AMD EPYC), summing to 90 s.", "Together these used 69 vCPU-minutes."]}}